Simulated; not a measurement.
{"formula": "Sn2OBrF", "space_group": "Cmme", "property": "effective masses", "method": {"name": "r²SCAN without spin–orbit coupling or phonons, as the bare bands' conductivity masses, averaged over each edge's carriers at 300 K", "program": "The DFT code and BoltzTraP2 26.3.1", "known_error": "In our tests against HSE06 with spin–orbit coupling, r²SCAN's mean masses were 8% off for the electrons of 12 semiconductors and 13% off for the holes of nine, which were mostly too light."}, "notes": ["A carrier's mass is the harmonic mean over directions.", "The distance to the next band is the least at one k-point, among the states within 0.1 eV of the edge.", "Spin–orbit coupling on its heavy atoms can change the masses markedly.", "Coordinates of k are in the reciprocal axes of the conventional cell.", "The remaining notes are on the crystal's structure and ground state.", "The gap in r²SCAN is typically 20 to 30% too narrow, by our tests."], "structure": {"cell": {"a": 5.684, "b": 12.614, "c": 5.716}, "sites": [["Sn", "8m", 0, 0.0982, 0.2163], ["O", "4a", 0.25, 0, 0], ["Br", "4g", 0, 0.25, 0.7712], ["F", "4b", 0.25, 0, 0.5]], "relaxed_in": "r²SCAN", "starting_structure": "a calculated one, made by putting other elements into a structure from the Materials Project or the Crystallography Open Database and relaxing it with the learned potential PET-OMat"}, "values": {"electron_mass_mₑ": 0.35, "electron_masses_by_direction_mₑ": {"along a": 0.33, "along c": 0.35, "along b": 0.36}, "electron_density_of_states_mass_mₑ": 0.34, "effective_density_of_conduction_states_at_300_K_per_cm3": 5e+18, "conduction_bottom_at": "Γ", "distance_to_the_next_conduction_band_eV": 0.42, "hole_mass_mₑ": 1.1, "hole_masses_by_direction_mₑ": {"along a": 0.65, "along c": 1.3, "along b": 3.0}, "hole_density_of_states_mass_mₑ": 2.5, "effective_density_of_valence_states_at_300_K_per_cm3": 1e+20, "valence_top_at": "near k = (0.56, 0.04, 0.5)", "distance_to_the_next_valence_band_eV": 0.0}, "ground_state": {"method": "r²SCAN", "program": "dft", "energy_above_hull_meV_per_atom": 34, "magnetic_order": "none"}, "run_times": {"this_property": ["r²SCAN single point with band energies, 3 runs (10 atoms, 48 k-points): from 7 s (bands at 1 k-point) to 13 s (bands at 60 k-points) on 4 vCPUs (Intel Xeon), summing to 30 s.", "r²SCAN single point with band energies, 4 runs (10 atoms, 48 k-points): from 10 s (bands at 281 k-points) to 12 s (bands at 320 k-points) on 16 vCPUs (Intel Xeon), summing to 43 s.", "BoltzTraP2, band interpolation and Boltzmann transport (10 atoms, 4 bands, 586 irreducible k-points): 29 s on 4 vCPUs (AMD EPYC).", "Together these used 15 vCPU-minutes."]}}